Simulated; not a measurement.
{"formula": "TiMnB4", "space_group": "P6/mmm", "property": "magnetic moments under pressure", "method": {"name": "r²SCAN, from cells of slightly less and more volume with the shape and atoms relaxed, at 0 K", "program": "dft", "known_error": "In our tests of r²SCAN on three strongly magnetic metals, the net moment's fall with pressure was within 12% of the measured one in two of them, but three times too small in YFe₂, and in 29 crystals whose d ln m/d ln V was 1 or more, another meta-GGA found no magnetic order in half, and typically differed by a factor of two in the rest."}, "notes": ["The remaining notes are on the crystal's structure and ground state.", "r²SCAN can give a metal moments that are too large, or that the real one lacks, and can choose the wrong order."], "values": {"log_moment_slope_with_log_volume": 1.19, "hydrostatic_bulk_modulus_GPa": 227}, "structure": {"cell": {"a": 3.015, "c": 6.215}, "sites": [["Ti", "1a", 0, 0, 0], ["Mn", "1b", 0, 0, 0.5], ["B", "4h", "1/3", "2/3", 0.2557]], "relaxed_in": "r²SCAN", "starting_structure": "a calculated one from the Open Quantum Materials Database"}, "ground_state": {"method": "r²SCAN", "program": "dft", "energy_above_hull_meV_per_atom": 2, "magnetic_order": "antiferromagnetic"}, "notes_on_the_results": {"notes": ["With 2% less and more volume (steps of 0.02 in ln V), and the shape and atoms relaxed, in the same magnetic order, the pressure changes by +4.75 and −4.33 GPa, which is a bulk modulus of 227 GPa. Each 1% of volume changes a by 0.25% and c by 0.49%.", "The integral of the spin density's size, which is 0.56 μB per atom, changes by −2.36% when squeezed and by +2.40% when stretched, so d ln m/d ln V is 1.19."]}, "run_times": {"this_property": ["r²SCAN relaxation in a fixed cell, 5 runs (12 atoms, 1,024 k-points, spin-polarised): from 8 s (1 step) to 14 s (3 steps) on 16 vCPUs (AMD EPYC), summing to 49 s."]}}